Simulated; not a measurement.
{"formula": "C16H12BrNO5S", "space_group": "P-1", "property": "spin–orbit splittings at the band edges", "method": {"name": "r²SCAN with spin–orbit coupling", "program": "dft", "known_error": "In our tests on 11 semiconductors with no atom heavier than tellurium, r²SCAN's split-off energies were typically 5% under the measured ones (in Carrier and Wei, arXiv:cond-mat/0403409), while its gaps are usually too narrow, and its spin splittings have had only one test against measurement (Sakano et al., arXiv:1205.3005)."}, "notes": ["The bands, and so the gap, were made self-consistent with spin–orbit coupling, with no atom moved.", "The crystal has an inversion, which with time reversal keeps every level twofold, so no band's spins are split.", "Coordinates of k are in the reciprocal axes of the conventional cell.", "The remaining notes are on the crystal's structure and ground state.", "In a crystal of molecules, the gap in r²SCAN+rVV10 was typically 35 to 45% narrower than by G₀W₀ in our tests."], "structure": {"cell": {"a": 5.254, "b": 11.633, "c": 12.675, "alpha": 88.6, "beta": 79.01, "gamma": 83.1}, "sites": [["C", "2i", 0.0075, 0.3834, 0.1514], ["C", "2i", 0.056, 0.2589, 0.1345], ["C", "2i", 0.0626, 0.5828, 0.1342], ["C", "2i", 0.0945, 0.7925, 0.3861], ["C", "2i", 0.1305, 0.6791, 0.4229], ["C", "2i", 0.1688, 0.7928, 0.7913], ["C", "2i", 0.1594, 0.4691, 0.1078], ["C", "2i", 0.1804, 0.3897, 0.7992], ["C", "2i", 0.2107, 0.8792, 0.4262], ["C", "2i", 0.2369, 0.5901, 0.7819], ["C", "2i", 0.2832, 0.6511, 0.5], ["C", "2i", 0.3094, 0.9765, 0.7985], ["C", "2i", 0.3335, 0.4754, 0.7568], ["C", "2i", 0.3627, 0.8528, 0.5039], ["C", "2i", 0.3977, 0.7387, 0.5396], ["C", "2i", 0.4574, 0.0458, 0.8572], ["H", "2i", 0.0268, 0.1849, 0.6731], ["H", "2i", 0.0387, 0.6117, 0.3923], ["H", "2i", 0.0942, 0.8366, 0.7239], ["H", "2i", 0.1806, 0.9674, 0.3974], ["H", "2i", 0.254, 0.2999, 0.7814], ["H", "2i", 0.3099, 0.563, 0.5291], ["H", "2i", 0.3457, 0.4454, 0.0553], ["H", "2i", 0.3241, 0.0882, 0.9258], ["H", "2i", 0.3908, 1.01, 0.1123], ["H", "2i", 0.4519, 0.9184, 0.5379], ["H", "2i", 0.5399, 0.1118, 0.8035], ["H", "2i", 0.5228, 0.4519, 0.7074], ["O", "2i", 0.2215, 0.0067, 0.7196], ["O", "2i", 0.2304, 0.2019, 0.0749], ["O", "2i", 0.2786, 0.8713, 0.8466], ["O", "2i", 0.2718, 0.4059, 0.3773], ["O", "2i", 0.298, 0.1948, 0.3402], ["N", "2i", 0.3574, 0.6914, 0.7541], ["S", "2i", 0.4209, 0.2943, 0.3585], ["Br", "2i", 0.2597, 0.7034, 0.076]], "relaxed_in": "r²SCAN+rVV10", "starting_structure": "a measured one from the Crystallography Open Database"}, "values": {"r²SCAN_gap_without_the_coupling_eV": 2.72, "r²SCAN_gap_with_the_coupling_eV": 2.72, "valence_top_at": "zone-boundary point k = (0.5, 0, 0)", "conduction_bottom_at": "near k = (0.44, 0.12, 0.29)", "valence_spin_splitting_meV": 0, "valence_spin_splitting_coefficient_α_eV_Å": 0, "conduction_spin_splitting_meV": 0, "conduction_spin_splitting_coefficient_α_eV_Å": 0}, "ground_state": {"method": "r²SCAN+rVV10", "program": "dft", "energy_above_hull_meV_per_atom": 287, "magnetic_order": "none"}, "notes_on_the_results": {"notes": ["Without the coupling, neither edge is a threefold level that lies clear of the other bands, so no split-off energy is given.", "The remaining notes are on the crystal's structure and ground state.", "Its volume ends 5% smaller than in the measured structure from which it began. The calculation leaves out thermal and zero-point expansion."]}, "run_times": {"this_property": ["r²SCAN single point, 2 runs (72 atoms): 16 s (16 k-points) and 37 s (56 k-points) on 16 vCPUs (Intel Xeon).", "r²SCAN single point with band energies, 3 runs (72 atoms, 16 k-points): from 20 s (bands at 15 k-points) to 94 s (bands at 81 k-points) on 16 vCPUs (Intel Xeon), summing to 2.6 min.", "r²SCAN+SOC single point with band energies (72 atoms, 16 k-points, with a search for the band edges over many further k-points): 29 s on 16 vCPUs (AMD EPYC).", "Together these used 63 vCPU-minutes."]}}